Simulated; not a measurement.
{"formula": "La4Sb2AsN2", "space_group": "C2/m", "property": "optical response and colour of a metal", "method": {"name": "r²SCAN+rVV10", "program": "dft", "known_error": "In our tests on 21 metals, its reflectance near 633 nm missed the measured one by 4 percentage points in the median, but by 19 to 28 in copper, TiN and AuAl₂, and in an earlier test by 38 in VN."}, "notes": ["The spectrum is that of independent particles, without local fields or spin–orbit coupling. The free electrons' damping isn't calculated, but taken as 0.1 eV. The transitions between bands are smeared by 0.1 eV, and their lifetimes, which would smooth peaks and dips, are left out.", "A reflectance is a flat surface's at normal incidence, and the colour is that of its mirror reflection in daylight. They and ε are means over polarisations. The film is free-standing and has that mean ε, and the sunlight is AM1.5G. The sphere is far smaller than the wavelength, and a value for a range is a mean over photon energy. The dip is the lowest clear local minimum from 390 to 750 nm, and its place is only rough.", "r²SCAN+rVV10 misplaces the f levels of La, so the transitions from or to them are unreliable.", "The lowest plasmon is taken as the first energy at which ε₁ rises through zero with an ε₂ under 2, or under 5 if that zero is sharp. The strongest peak of energy loss can lie far higher. Over 8 eV ε₁ often grazes zero, so the plasmon can be many eV wide, and another zero could have counted. Its energy hasn't been tested against measurement."], "structure": {"cell": {"a": 16.325, "b": 4.251, "c": 9.034, "beta": 120.17}, "sites": [["La", "4i", 0.224, 0, 0.1351], ["La", "4i", 0.4786, 0, 0.2122], ["Sb", "4i", 0.0966, 0, 0.5615], ["As", "2a", 0, 0, 0], ["N", "4i", 0.3228, 0, 0.0175]], "relaxed_in": "r²SCAN+rVV10", "starting_structure": "a calculated one from the Alexandria database"}, "values": {"unscreened_plasma_energy_of_free_electrons_eV": 1.81, "least_unscreened_plasma_energy_over_polarisations_eV": 0.7, "polarisation_of_plasmon_and_onset": "in the direction in which the crystal conducts best", "lowest_plasmon_eV": 12.19, "interband_onset_eV": null, "reflectance_percent": {"450 nm": 31, "550 nm": 27, "633 nm": 25, "650 nm": 26}, "permittivity_at_633_nm": {"ε1": 7.5, "ε2": 4.1}, "dip_in_reflectance": {"wavelength_nm": 610, "reflectance_percent": 25}, "interband_ε2": {"0.5 eV": 4.6, "0.75 eV": 3.0, "1 eV": 3.9, "1.25 eV": 4.3, "1.5 eV": 4.2, "2 eV": 3.9, "3 eV": 8.2, "5 eV": 7.7}, "colour_CIELAB": {"L*": 59, "a*": 0, "b*": -6, "C*": 6}, "sunlight_absorbed_by_an_opaque_piece_percent": 71, "daylight_through_a_10_nm_film_percent": 60, "width_of_hyperbolic_range_eV": 0.51, "absorption_of_a_small_sphere_in_water_um2_per_um3": {"400 to 700 nm": 7.5, "700 to 1350 nm": 5.5}, "mean_interband_ε2_from_800_to_2500_nm": 3.7}, "ground_state": {"method": "r²SCAN+rVV10", "program": "dft", "energy_above_hull_meV_per_atom": 60, "magnetic_order": "none"}, "notes_on_the_results": {"notes": ["The free electrons' plasma energy is 1.81 eV (2.7 along b, 1.4 at 5° from c and 0.7 nearly perpendicular to the bc plane). The plasmon is given for light polarised in the direction in which the crystal conducts best. That polarisation's ε₁ first rises through zero at 0.93 eV, but with an ε₂ of 4.3 that is too damped to count as a plasmon. With such a loss a zero counts only if its width is under a fifth of its energy, and this one's width is 0.30 eV, which depends on the assumed damping. The lowest zero that is sharp, or has little loss, is the plasmon at 12.19 eV.", "Up to 8 eV, the mean ε₂ of the transitions between bands has a local peak of 11 at 3.9 eV. For light polarised in the direction in which the crystal conducts best, the ε₂ of the transitions between bands is already over 1 at 0.3 eV, the lowest energy that is looked at, so no onset is given. A clear window, in which it stays under 1 just above the plasmon, is looked for only where the plasmon lies under 5 eV.", "At 633 nm, by axis, ε is 4.6 + 3.4i along b, 7.6 + 4.6i at 59° from c and 10 + 4.2i at 28° from a. Depending on the polarisation, the reflectance runs from 19 to 30%, a contrast of 10 points by the unrounded values.", "Between 0.5 and 5 eV, a small sphere of it in water absorbs with its most prominent peak at 0.85 eV, where its cross-section for each volume is 8.4 μm² per μm³ and ε is −3.0 + 4.1i for the polarisation that absorbs most. By 5 eV that cross-section has risen further, to 55. The sphere's plasmon needs ε₁ near −3.5 and a small ε₂.", "From 0.3 eV, the lowest energy that is looked at, to 0.81 eV the crystal is hyperbolic: ε₁ is negative for one polarisation and positive for another, and in both larger in size than ε₂. The loss matters least at 0.56 eV, where ε is −22 + 9.9i along b and 12 + 2.2i nearly perpendicular to the bc plane. Its upper end is set by the negative ε₁, and just beyond it ε is −4.1 + 4.3i along b."]}, "run_times": {"this_property": ["r²SCAN+rVV10 single point with independent-particle optics (9 atoms, 225 k-points, 172 bands, k·p interpolation between the k-points): 1.7 min on 16 vCPUs (AMD EPYC)."]}}